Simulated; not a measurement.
{"series": "A molecule breaks one of a surface atom's bonds (the etchant: HX; the proton's relay: none; the surface: Si(111), with one H on each top Si atom; the site: 1; the bond: to *Si (a back bond); the atom's end groups: X₃; the atom's bonds to the solid: 1; the added atom: Si)", "what_changes": "the halogen X", "about": "These values are gathered from the members' own records, and the series may have further members that aren't given here. A pair of members is compared in the methods that have both. The methods disagree on it if two put it in opposite orders, each by more than any stated margin, and it's otherwise too close to tell if one is within that margin. Signs are counted likewise. A percentage is null where the mean size is within the margin. Agreement between methods doesn't show that they're right.", "quantities": [{"quantity": "the barrier from the lowest earlier minimum on the surface to the saddle, in eV", "methods_and_checks": ["Plane-wave PAW DFT on slabs in the DFT code, with no zero-point terms. A learned potential proposed the structures, r²SCAN+rVV10 converged them, and any other method is a single point on those. Where 17 saddles from the same search were set against experiments, mostly for small molecules on silicon and metals, r²SCAN+rVV10's energy from the gas was off by 0.38 eV on average (70% of their mean size), and too low in 16. Against seven measured activation energies of eliminations from silanes, halodisilanes and germanes in the gas, r²SCAN+rVV10 with zero-point terms was off by 0.18 eV on average (8%), and missed our mark on the changes between like reactions (0.28 eV off, or about 100% of their mean size). On those molecules ωB97M-V (7%) and CCSD(T) (5%) met our marks. The highest step of one atom's removal didn't predict the measured activation energies of eight whole etches of Si and SiO₂, and missed our mark. Three of those, all by halogens or their atoms, had a stage for which no path to a stable product was found, and the other five were off by 0.8 eV on average (about 80%). RPBE has no dispersion term, so can put a state that dispersion binds, as it does a large adsorbed molecule, far too high. The methods' agreement is therefore also counted without it. A value “on a cluster” is a hybrid's on the slab, corrected to the named method on a cluster that is cut from it, and so isn't independent of that hybrid's."], "members": [{"member": "F", "r²SCAN+rVV10": 1.41, "CCSD(T) on a cluster": 1.8, "HSE06-D3(BJ)": 1.63, "rev-vdW-DF2": 1.46, "RPBE": 1.67, "ωB97M-V": 1.66}, {"member": "Cl", "r²SCAN+rVV10": 2.11, "CCSD(T) on a cluster": 2.47, "HSE06-D3(BJ)": 2.25, "rev-vdW-DF2": 2.03, "RPBE": 2.25, "ωB97M-V": 2.41}], "agreement": {"margin": 0.03, "all methods but CCSD(T) on a cluster and RPBE": {"on_each_member's_sign": {"agree": 2, "disagree": 0}, "on_each_pair's_order": {"agree": 1, "disagree": 0}}, "all methods": {"on_each_member's_sign": {"agree": 2, "disagree": 0}, "on_each_pair's_order": {"agree": 1, "disagree": 0}}, "HSE06-D3(BJ) against r²SCAN+rVV10": {"on_each_member's_sign": {"agree": 2, "disagree": 0}, "on_each_pair's_order": {"agree": 1, "disagree": 0}, "mean_difference": 0.18, "mean_absolute_difference_as_percent_of_the_mean_size": 10.2, "mean_absolute_difference_in_changes_between_members_as_percent_of_their_mean_size": 11.4}, "rev-vdW-DF2 against r²SCAN+rVV10": {"on_each_member's_sign": {"agree": 2, "disagree": 0}, "on_each_pair's_order": {"agree": 1, "disagree": 0}, "mean_difference": -0.015, "mean_absolute_difference_as_percent_of_the_mean_size": 3.7, "mean_absolute_difference_in_changes_between_members_as_percent_of_their_mean_size": 18.6}, "ωB97M-V against r²SCAN+rVV10": {"on_each_member's_sign": {"agree": 2, "disagree": 0}, "on_each_pair's_order": {"agree": 1, "disagree": 0}, "mean_difference": 0.275, "mean_absolute_difference_as_percent_of_the_mean_size": 15.6, "mean_absolute_difference_in_changes_between_members_as_percent_of_their_mean_size": 7.1}, "CCSD(T) on a cluster against r²SCAN+rVV10": {"on_each_member's_sign": {"agree": 2, "disagree": 0}, "on_each_pair's_order": {"agree": 1, "disagree": 0}, "mean_difference": 0.375, "mean_absolute_difference_as_percent_of_the_mean_size": 21.3, "mean_absolute_difference_in_changes_between_members_as_percent_of_their_mean_size": 4.3}, "RPBE against r²SCAN+rVV10": {"on_each_member's_sign": {"agree": 2, "disagree": 0}, "on_each_pair's_order": {"agree": 1, "disagree": 0}, "mean_difference": 0.2, "mean_absolute_difference_as_percent_of_the_mean_size": 11.4, "mean_absolute_difference_in_changes_between_members_as_percent_of_their_mean_size": 17.1}}}, {"quantity": "the largest rise on the whole way from the reactants to the products, any desorption included, in eV", "methods_and_checks": ["Plane-wave PAW DFT on slabs in the DFT code, with no zero-point terms. A learned potential proposed the structures, r²SCAN+rVV10 converged them, and any other method is a single point on those. Where 17 saddles from the same search were set against experiments, mostly for small molecules on silicon and metals, r²SCAN+rVV10's energy from the gas was off by 0.38 eV on average (70% of their mean size), and too low in 16. Against seven measured activation energies of eliminations from silanes, halodisilanes and germanes in the gas, r²SCAN+rVV10 with zero-point terms was off by 0.18 eV on average (8%), and missed our mark on the changes between like reactions (0.28 eV off, or about 100% of their mean size). On those molecules ωB97M-V (7%) and CCSD(T) (5%) met our marks. The highest step of one atom's removal didn't predict the measured activation energies of eight whole etches of Si and SiO₂, and missed our mark. Three of those, all by halogens or their atoms, had a stage for which no path to a stable product was found, and the other five were off by 0.8 eV on average (about 80%). RPBE has no dispersion term, so can put a state that dispersion binds, as it does a large adsorbed molecule, far too high. The methods' agreement is therefore also counted without it. A value “on a cluster” is a hybrid's on the slab, corrected to the named method on a cluster that is cut from it, and so isn't independent of that hybrid's."], "members": [{"member": "F", "r²SCAN+rVV10": 1.41, "CCSD(T) on a cluster": 1.8, "HSE06-D3(BJ)": 1.63, "rev-vdW-DF2": 1.46, "RPBE": 1.67, "ωB97M-V": 1.66}, {"member": "Cl", "r²SCAN+rVV10": 2.11, "CCSD(T) on a cluster": 2.47, "HSE06-D3(BJ)": 2.25, "rev-vdW-DF2": 2.03, "RPBE": 2.31, "ωB97M-V": 2.41}], "agreement": {"margin": 0.03, "all methods but CCSD(T) on a cluster and RPBE": {"on_each_member's_sign": {"agree": 2, "disagree": 0}, "on_each_pair's_order": {"agree": 1, "disagree": 0}}, "all methods": {"on_each_member's_sign": {"agree": 2, "disagree": 0}, "on_each_pair's_order": {"agree": 1, "disagree": 0}}, "HSE06-D3(BJ) against r²SCAN+rVV10": {"on_each_member's_sign": {"agree": 2, "disagree": 0}, "on_each_pair's_order": {"agree": 1, "disagree": 0}, "mean_difference": 0.18, "mean_absolute_difference_as_percent_of_the_mean_size": 10.2, "mean_absolute_difference_in_changes_between_members_as_percent_of_their_mean_size": 11.4}, "rev-vdW-DF2 against r²SCAN+rVV10": {"on_each_member's_sign": {"agree": 2, "disagree": 0}, "on_each_pair's_order": {"agree": 1, "disagree": 0}, "mean_difference": -0.015, "mean_absolute_difference_as_percent_of_the_mean_size": 3.7, "mean_absolute_difference_in_changes_between_members_as_percent_of_their_mean_size": 18.6}, "ωB97M-V against r²SCAN+rVV10": {"on_each_member's_sign": {"agree": 2, "disagree": 0}, "on_each_pair's_order": {"agree": 1, "disagree": 0}, "mean_difference": 0.275, "mean_absolute_difference_as_percent_of_the_mean_size": 15.6, "mean_absolute_difference_in_changes_between_members_as_percent_of_their_mean_size": 7.1}, "CCSD(T) on a cluster against r²SCAN+rVV10": {"on_each_member's_sign": {"agree": 2, "disagree": 0}, "on_each_pair's_order": {"agree": 1, "disagree": 0}, "mean_difference": 0.375, "mean_absolute_difference_as_percent_of_the_mean_size": 21.3, "mean_absolute_difference_in_changes_between_members_as_percent_of_their_mean_size": 4.3}, "RPBE against r²SCAN+rVV10": {"on_each_member's_sign": {"agree": 2, "disagree": 0}, "on_each_pair's_order": {"agree": 1, "disagree": 0}, "mean_difference": 0.23, "mean_absolute_difference_as_percent_of_the_mean_size": 13.1, "mean_absolute_difference_in_changes_between_members_as_percent_of_their_mean_size": 8.6}}}, {"quantity": "the saddle's energy from the gas, in eV", "methods_and_checks": ["Plane-wave PAW DFT on slabs in the DFT code, with no zero-point terms. A learned potential proposed the structures, r²SCAN+rVV10 converged them, and any other method is a single point on those. Where 17 saddles from the same search were set against experiments, mostly for small molecules on silicon and metals, r²SCAN+rVV10's energy from the gas was off by 0.38 eV on average (70% of their mean size), and too low in 16. Against seven measured activation energies of eliminations from silanes, halodisilanes and germanes in the gas, r²SCAN+rVV10 with zero-point terms was off by 0.18 eV on average (8%), and missed our mark on the changes between like reactions (0.28 eV off, or about 100% of their mean size). On those molecules ωB97M-V (7%) and CCSD(T) (5%) met our marks. The highest step of one atom's removal didn't predict the measured activation energies of eight whole etches of Si and SiO₂, and missed our mark. Three of those, all by halogens or their atoms, had a stage for which no path to a stable product was found, and the other five were off by 0.8 eV on average (about 80%). RPBE has no dispersion term, so can put a state that dispersion binds, as it does a large adsorbed molecule, far too high. The methods' agreement is therefore also counted without it. A value “on a cluster” is a hybrid's on the slab, corrected to the named method on a cluster that is cut from it, and so isn't independent of that hybrid's."], "members": [{"member": "F", "r²SCAN+rVV10": 1.18, "CCSD(T) on a cluster": 1.6, "HSE06-D3(BJ)": 1.44, "rev-vdW-DF2": 1.26, "RPBE": 1.64, "ωB97M-V": 1.46}, {"member": "Cl", "r²SCAN+rVV10": 1.92, "CCSD(T) on a cluster": 2.27, "HSE06-D3(BJ)": 2.02, "rev-vdW-DF2": 1.83, "RPBE": 2.31, "ωB97M-V": 2.21}], "agreement": {"margin": 0.03, "all methods but CCSD(T) on a cluster and RPBE": {"on_each_member's_sign": {"agree": 2, "disagree": 0}, "on_each_pair's_order": {"agree": 1, "disagree": 0}}, "all methods": {"on_each_member's_sign": {"agree": 2, "disagree": 0}, "on_each_pair's_order": {"agree": 1, "disagree": 0}}, "HSE06-D3(BJ) against r²SCAN+rVV10": {"on_each_member's_sign": {"agree": 2, "disagree": 0}, "on_each_pair's_order": {"agree": 1, "disagree": 0}, "mean_difference": 0.18, "mean_absolute_difference_as_percent_of_the_mean_size": 11.6, "mean_absolute_difference_in_changes_between_members_as_percent_of_their_mean_size": 21.6}, "rev-vdW-DF2 against r²SCAN+rVV10": {"on_each_member's_sign": {"agree": 2, "disagree": 0}, "on_each_pair's_order": {"agree": 1, "disagree": 0}, "mean_difference": -0.005, "mean_absolute_difference_as_percent_of_the_mean_size": 5.5, "mean_absolute_difference_in_changes_between_members_as_percent_of_their_mean_size": 23.0}, "ωB97M-V against r²SCAN+rVV10": {"on_each_member's_sign": {"agree": 2, "disagree": 0}, "on_each_pair's_order": {"agree": 1, "disagree": 0}, "mean_difference": 0.285, "mean_absolute_difference_as_percent_of_the_mean_size": 18.4, "mean_absolute_difference_in_changes_between_members_as_percent_of_their_mean_size": 1.4}, "CCSD(T) on a cluster against r²SCAN+rVV10": {"on_each_member's_sign": {"agree": 2, "disagree": 0}, "on_each_pair's_order": {"agree": 1, "disagree": 0}, "mean_difference": 0.385, "mean_absolute_difference_as_percent_of_the_mean_size": 24.8, "mean_absolute_difference_in_changes_between_members_as_percent_of_their_mean_size": 9.5}, "RPBE against r²SCAN+rVV10": {"on_each_member's_sign": {"agree": 2, "disagree": 0}, "on_each_pair's_order": {"agree": 1, "disagree": 0}, "mean_difference": 0.425, "mean_absolute_difference_as_percent_of_the_mean_size": 27.4, "mean_absolute_difference_in_changes_between_members_as_percent_of_their_mean_size": 9.5}}}, {"quantity": "the adsorption energy, in eV", "methods_and_checks": ["Plane-wave PAW DFT on slabs in the DFT code, with no zero-point terms. A learned potential proposed the structures, r²SCAN+rVV10 converged them, and any other method is a single point on those. Where 17 saddles from the same search were set against experiments, mostly for small molecules on silicon and metals, r²SCAN+rVV10's energy from the gas was off by 0.38 eV on average (70% of their mean size), and too low in 16. Against seven measured activation energies of eliminations from silanes, halodisilanes and germanes in the gas, r²SCAN+rVV10 with zero-point terms was off by 0.18 eV on average (8%), and missed our mark on the changes between like reactions (0.28 eV off, or about 100% of their mean size). On those molecules ωB97M-V (7%) and CCSD(T) (5%) met our marks. The highest step of one atom's removal didn't predict the measured activation energies of eight whole etches of Si and SiO₂, and missed our mark. Three of those, all by halogens or their atoms, had a stage for which no path to a stable product was found, and the other five were off by 0.8 eV on average (about 80%). RPBE has no dispersion term, so can put a state that dispersion binds, as it does a large adsorbed molecule, far too high. The methods' agreement is therefore also counted without it. A value “on a cluster” is a hybrid's on the slab, corrected to the named method on a cluster that is cut from it, and so isn't independent of that hybrid's."], "members": [{"member": "F", "r²SCAN+rVV10": -0.23, "CCSD(T) on a cluster": -0.2, "HSE06-D3(BJ)": -0.2, "rev-vdW-DF2": -0.2, "RPBE": -0.03, "ωB97M-V": -0.21}, {"member": "Cl", "r²SCAN+rVV10": -0.2, "CCSD(T) on a cluster": -0.2, "HSE06-D3(BJ)": -0.23, "rev-vdW-DF2": -0.19, "RPBE": 0.06, "ωB97M-V": -0.21}], "agreement": {"margin": 0.03, "all methods but CCSD(T) on a cluster and RPBE": {"on_each_member's_sign": {"agree": 2, "disagree": 0}, "on_each_pair's_order": {"agree": 0, "disagree": 0, "too_close_to_tell": 1}}, "all methods": {"on_each_member's_sign": {"agree": 0, "disagree": 1, "too_close_to_tell": 1}, "on_each_pair's_order": {"agree": 0, "disagree": 0, "too_close_to_tell": 1}}, "HSE06-D3(BJ) against r²SCAN+rVV10": {"on_each_member's_sign": {"agree": 2, "disagree": 0}, "on_each_pair's_order": {"agree": 0, "disagree": 0, "too_close_to_tell": 1}, "mean_difference": 0.0, "mean_absolute_difference_as_percent_of_the_mean_size": 14.0, "mean_absolute_difference_in_changes_between_members_as_percent_of_their_mean_size": null}, "rev-vdW-DF2 against r²SCAN+rVV10": {"on_each_member's_sign": {"agree": 2, "disagree": 0}, "on_each_pair's_order": {"agree": 0, "disagree": 0, "too_close_to_tell": 1}, "mean_difference": 0.02, "mean_absolute_difference_as_percent_of_the_mean_size": 9.3, "mean_absolute_difference_in_changes_between_members_as_percent_of_their_mean_size": null}, "ωB97M-V against r²SCAN+rVV10": {"on_each_member's_sign": {"agree": 2, "disagree": 0}, "on_each_pair's_order": {"agree": 0, "disagree": 0, "too_close_to_tell": 1}, "mean_difference": 0.005, "mean_absolute_difference_as_percent_of_the_mean_size": 7.0, "mean_absolute_difference_in_changes_between_members_as_percent_of_their_mean_size": null}, "CCSD(T) on a cluster against r²SCAN+rVV10": {"on_each_member's_sign": {"agree": 2, "disagree": 0}, "on_each_pair's_order": {"agree": 0, "disagree": 0, "too_close_to_tell": 1}, "mean_difference": 0.015, "mean_absolute_difference_as_percent_of_the_mean_size": 7.0, "mean_absolute_difference_in_changes_between_members_as_percent_of_their_mean_size": null}, "RPBE against r²SCAN+rVV10": {"on_each_member's_sign": {"agree": 0, "disagree": 1, "too_close_to_tell": 1}, "on_each_pair's_order": {"agree": 0, "disagree": 0, "too_close_to_tell": 1}, "mean_difference": 0.23, "mean_absolute_difference_as_percent_of_the_mean_size": 107.0, "mean_absolute_difference_in_changes_between_members_as_percent_of_their_mean_size": null}}}, {"quantity": "the reaction energy, in eV", "methods_and_checks": ["Plane-wave PAW DFT on slabs in the DFT code, with no zero-point terms. A learned potential proposed the structures, r²SCAN+rVV10 converged them, and any other method is a single point on those. Where 17 saddles from the same search were set against experiments, mostly for small molecules on silicon and metals, r²SCAN+rVV10's energy from the gas was off by 0.38 eV on average (70% of their mean size), and too low in 16. Against seven measured activation energies of eliminations from silanes, halodisilanes and germanes in the gas, r²SCAN+rVV10 with zero-point terms was off by 0.18 eV on average (8%), and missed our mark on the changes between like reactions (0.28 eV off, or about 100% of their mean size). On those molecules ωB97M-V (7%) and CCSD(T) (5%) met our marks. The highest step of one atom's removal didn't predict the measured activation energies of eight whole etches of Si and SiO₂, and missed our mark. Three of those, all by halogens or their atoms, had a stage for which no path to a stable product was found, and the other five were off by 0.8 eV on average (about 80%). RPBE has no dispersion term, so can put a state that dispersion binds, as it does a large adsorbed molecule, far too high. The methods' agreement is therefore also counted without it. A value “on a cluster” is a hybrid's on the slab, corrected to the named method on a cluster that is cut from it, and so isn't independent of that hybrid's."], "members": [{"member": "F", "r²SCAN+rVV10": -1.26, "CCSD(T) on a cluster": -1.29, "HSE06-D3(BJ)": -0.99, "rev-vdW-DF2": -1.09, "RPBE": -1.27, "ωB97M-V": -1.23}, {"member": "Cl", "r²SCAN+rVV10": -0.52, "CCSD(T) on a cluster": -0.39, "HSE06-D3(BJ)": -0.19, "rev-vdW-DF2": -0.39, "RPBE": -0.96, "ωB97M-V": -0.44}], "agreement": {"margin": 0.03, "all methods but CCSD(T) on a cluster and RPBE": {"on_each_member's_sign": {"agree": 2, "disagree": 0}, "on_each_pair's_order": {"agree": 1, "disagree": 0}}, "all methods": {"on_each_member's_sign": {"agree": 2, "disagree": 0}, "on_each_pair's_order": {"agree": 1, "disagree": 0}}, "HSE06-D3(BJ) against r²SCAN+rVV10": {"on_each_member's_sign": {"agree": 2, "disagree": 0}, "on_each_pair's_order": {"agree": 1, "disagree": 0}, "mean_difference": 0.3, "mean_absolute_difference_as_percent_of_the_mean_size": 33.7, "mean_absolute_difference_in_changes_between_members_as_percent_of_their_mean_size": 8.1}, "rev-vdW-DF2 against r²SCAN+rVV10": {"on_each_member's_sign": {"agree": 2, "disagree": 0}, "on_each_pair's_order": {"agree": 1, "disagree": 0}, "mean_difference": 0.15, "mean_absolute_difference_as_percent_of_the_mean_size": 16.9, "mean_absolute_difference_in_changes_between_members_as_percent_of_their_mean_size": 5.4}, "ωB97M-V against r²SCAN+rVV10": {"on_each_member's_sign": {"agree": 2, "disagree": 0}, "on_each_pair's_order": {"agree": 1, "disagree": 0}, "mean_difference": 0.055, "mean_absolute_difference_as_percent_of_the_mean_size": 6.2, "mean_absolute_difference_in_changes_between_members_as_percent_of_their_mean_size": 6.8}, "CCSD(T) on a cluster against r²SCAN+rVV10": {"on_each_member's_sign": {"agree": 2, "disagree": 0}, "on_each_pair's_order": {"agree": 1, "disagree": 0}, "mean_difference": 0.05, "mean_absolute_difference_as_percent_of_the_mean_size": 9.0, "mean_absolute_difference_in_changes_between_members_as_percent_of_their_mean_size": 21.6}, "RPBE against r²SCAN+rVV10": {"on_each_member's_sign": {"agree": 2, "disagree": 0}, "on_each_pair's_order": {"agree": 1, "disagree": 0}, "mean_difference": -0.225, "mean_absolute_difference_as_percent_of_the_mean_size": 25.3, "mean_absolute_difference_in_changes_between_members_as_percent_of_their_mean_size": 58.1}}}]}